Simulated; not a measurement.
{"formula": "KCuZrS3", "space_group": "Cmcm", "property": "point defect", "of": {"defect": "K vacancy"}, "method": {"name": "r²SCAN supercell at one k-point, searched from several starting structures in PBEsol, corrected for its size, and set against HSE06's band edges", "program": "VASP 6.6.1, with our DFT code for the band edges and the permittivity, and pydefect 0.10.1 for the correction"}, "notes": ["Charges from +1 to −1 were calculated, in a supercell of 60 atoms whose images lie 9.8 Å apart. There, at one mean-value k-point, away from Γ, VASP relaxed five defect structures with PBEsol, and then, with r²SCAN, the best at each charge that the defect held. A relaxation stops, often at its first step in the second functional, once it is predicted to gain under 4 meV more in the first or 8 meV in the second, and that gain is counted. One that runs out of steps may have up to 50 meV left. The size correction (after Kumagai and Oba) uses a static permittivity of 7 to 56 by axis.", "The remaining notes are on the crystal's structure and ground state.", "r²SCAN puts Cu's and Ag's filled d levels too high, so such a compound's gap is typically 0.6 to 1.1 eV too narrow, and can close."], "structure": {"cell": {"a": 3.753, "b": 14.108, "c": 9.807}, "sites": [["K", "4c", 0, 0.2557, 0.25], ["Cu", "4c", 0, 0.5342, 0.25], ["Zr", "4a", 0, 0, 0], ["S", "4c", 0, 0.9368, 0.25], ["S", "8f", 0, 0.379, 0.5544]], "relaxed_in": "r²SCAN", "starting_structure": "a calculated one from the Materials Project"}, "values": {"host_band_gap_eV": 1.49, "stable_charges": [0, -1], "transition_levels": [{"charges": "0/-1", "above_valence_band_eV": 0.01, "below_conduction_band_eV": 1.48, "kind": "shallow acceptor"}], "formation_energy_with_fermi_level_at_valence_band_top_eV": {"0": 0.46, "-1": 0.47}, "formation_energy_with_fermi_level_in_mid_gap_eV": -0.28, "growth_for_these_energies": {"favours_the_defect": "most", "chemical_potentials_from_elements_at_0_K_eV": {"K": -2.99}, "in_equilibrium_with": ["solid CuS from the Materials Project", "solid ZrS₃ from the Materials Project", "solid Cu₄Zr₇S₁₆ (structure by analogy)"]}, "opposite_growth": {"chemical_potentials_from_elements_at_0_K_eV": {"K": -1.41}, "in_equilibrium_with": ["elemental Cu", "solid K₂ZrS₃ (structure by analogy)"], "adds_to_formation_energy_eV": 1.58}}, "ground_state": {"method": "r²SCAN", "program": "our DFT code", "energy_above_hull_meV_per_atom": 0, "magnetic_order": "none"}, "notes_on_the_results": {"notes": ["Aligned by the mean electrostatic potential, HSE06's valence-band top lies 0.52 eV below r²SCAN's, and its conduction-band bottom 0.11 eV above r²SCAN's, whose gap is 0.86 eV with the supercell's settings. Unless it is said below, a deep level stays put while those edges move, so its depth changes by that edge's shift.", "The level (0/−1) is shallow: no deeper state of its hole was found by a search that began in PBEsol, and a hydrogen-like model with a calculated band mass of 0.61 free-electron masses binds it by roughly 0.012 eV.", "At a charge of −1, its 8 nearest S (at first 3.17 to 3.46 Å away) move about 0.05 Å outwards, its 2 nearest Cu (at first 3.65 Å away) move by under 0.05 Å on average, and its 2 nearest K (at first 3.75 Å away) move about 0.25 Å inwards.", "With the Fermi level less than 1.02 eV below the conduction-band bottom its energy is below zero, so it would form until it had pushed the Fermi level back."], "on_the_method": {"known_error": "This sort of defect wasn't checked systematically, but donors' levels deeper than 0.1 eV were 0.4 eV from measured ones on average, and anion vacancies' 0.6 eV; formation energies were 0.5 eV off for Schottky and Frenkel pairs, nearly all in halides, and a like calculation of neutral oxygen vacancies was 0.8 eV off."}}, "run_times": {"this_property": ["Our DFT code, r²SCAN single point (12 atoms, 48 k-points): 14 s on 4 vCPUs (Intel Xeon Platinum 8375C).", "Our DFT code, HSE06 single point with band energies (12 atoms, 81 k-points, bands at 2 k-points): 2.0 min on 16 vCPUs (Intel Xeon).", "Our DFT code, r²SCAN single point with band energies (12 atoms, 80 k-points, bands at 4 k-points): 18 s on 4 vCPUs (Intel Xeon).", "Our DFT code, r²SCAN DFPT Γ-point phonons, permittivity and Born charges with their ground state (12 atoms, 120 k-points, 675-point k-mesh for the density and further k-points of its own for the field's response): 2.8 min on 16 vCPUs (AMD EPYC).", "pydefect, finite-size charge corrections, 4 runs: 2 to 3 s each on 4 vCPUs (Intel Xeon), summing to 11 s.", "Its runs, timed or not, include those on the perfect crystal, and any on an element, but not those behind its hull of competing phases."]}}